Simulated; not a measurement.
{"formula": "MnIn2F6", "space_group": "P-1", "property": "Raman spectrum", "method": {"name": "harmonic modes at Γ, from force constants by displacements in r²SCAN+U, and Raman tensors by perturbation theory in PBEsol, with Placzek's formula for a powder's areas at 532 nm and 300 K, off resonance", "program": "The DFT code, with our own scripts for the modes, their symmetries and their areas", "known_error": "In our tests on 11 magnets with a gap, ten of them with a U, half of 62 measured Raman lines were met within 1.2%, and nine in ten within 3.8%."}, "notes": ["Strongest means of largest area. Widths aren't calculated, and a narrow line may stand taller.", "At third order the DFT code takes a magnet only in a GGA without a U, whose gap is usually far too narrow, and the response may then be several times too large. So the lines' areas, the permittivity and any longitudinal frequency are unsettled, and nothing that rests on them counts as a value.", "Only a few kinds of bond are examined in naming a mode's motion, so it may also stretch others.", "Scattering by magnons is left out.", "The remaining notes are on the crystal's structure and ground state.", "In our tests on five chlorides and bromides, the gap in r²SCAN with a U was up to 1.5 eV too narrow. We have tested no fluoride, whose gap may be several eV too narrow.", "r²SCAN+U can choose the wrong magnetic order, or give one to a crystal that really has none."], "caution": "Some of these results are doubtful; see the notes after them.", "values": {"lines_allowed_by_symmetry": 12, "strongest_line_cm-1": null, "strongest_line_percent_of_area": null, "strongest_line_efficiency_1e-9_per_cm_per_sr": null, "total_efficiency_1e-9_per_cm_per_sr": null, "lines": [{"frequency_cm-1": 77, "symmetry": "Ag", "area_percent_of_strongest": null, "kinetic_energy_and_motion": "In 92%"}, {"frequency_cm-1": 130, "symmetry": "Ag", "area_percent_of_strongest": null, "kinetic_energy_and_motion": "F 69%, In 31%"}, {"frequency_cm-1": 145, "symmetry": "Ag", "area_percent_of_strongest": null, "kinetic_energy_and_motion": "F 53%, In 47%"}, {"frequency_cm-1": 196, "symmetry": "Ag", "area_percent_of_strongest": null, "kinetic_energy_and_motion": "F 78%, In 22%"}, {"frequency_cm-1": 215, "symmetry": "Ag", "area_percent_of_strongest": null, "kinetic_energy_and_motion": "In 61%, F 39%"}, {"frequency_cm-1": 243, "symmetry": "Ag", "area_percent_of_strongest": null, "kinetic_energy_and_motion": "F 95%"}, {"frequency_cm-1": 253, "symmetry": "Ag", "area_percent_of_strongest": null, "kinetic_energy_and_motion": "F 81%, In 19%"}, {"frequency_cm-1": 272, "symmetry": "Ag", "area_percent_of_strongest": null, "kinetic_energy_and_motion": "F 97%; stretches In–F"}, {"frequency_cm-1": 277, "symmetry": "Ag", "area_percent_of_strongest": null, "kinetic_energy_and_motion": "F 94%"}, {"frequency_cm-1": 338, "symmetry": "Ag", "area_percent_of_strongest": null, "kinetic_energy_and_motion": "F 98%; stretches In–F and Mn–F"}, {"frequency_cm-1": 370, "symmetry": "Ag", "area_percent_of_strongest": null, "kinetic_energy_and_motion": "F 92%; stretches In–F"}, {"frequency_cm-1": 475, "symmetry": "Ag", "area_percent_of_strongest": null, "kinetic_energy_and_motion": "F 95%; stretches In–F and Mn–F"}], "optical_modes_by_where_symmetry_allows_them": {"Raman": "12Ag", "infrared": "12Au"}, "mean_electronic_permittivity_in_PBEsol": null}, "structure": {"cell": {"a": 4.847, "b": 4.965, "c": 5.698, "alpha": 111.42, "beta": 101.65, "gamma": 89.95}, "sites": [["Mn", "1a", 0, 0, 0], ["In", "2i", 0.4217, 0.3777, 0.6549], ["F", "2i", 0.0629, 0.5995, 0.7636], ["F", "2i", 0.241, 0.9535, 0.3482], ["F", "2i", 0.3626, 0.24, 0.952]], "relaxed_in": "r²SCAN+U (U = 1.7 eV on Mn)", "starting_structure": "a calculated one from the Alexandria database"}, "ground_state": {"method": "r²SCAN+U", "program": "dft", "energy_above_hull_meV_per_atom": 4, "magnetic_order": "antiferromagnetic"}, "notes_on_the_results": {"notes": ["By the unsettled areas, the line of largest area, at 475 cm⁻¹ and of symmetry Ag, has an efficiency of 2307 × 10⁻⁹ per cm and steradian, and 53% of the area of all the lines. Together, they have 4322 × 10⁻⁹ per cm and steradian.", "In the vibration at 475 cm⁻¹, with the largest move of an atom taken as 0.1 Å, the first-order changes of length include +0.04 to +0.09 Å for Mn–F (2.02 to 2.24 Å long, and changing most at 2.02), −0.10 to −0.01 Å for In–F (2.11 to 2.38 Å long, and changing most at 2.13) and +0.02 Å for In–In (2.70 Å long).", "For the three strongest lines by the unsettled areas, the sites with at least 15% of the kinetic energy are: F1 (59%) and F3 (27%) in the Ag line at 475 cm⁻¹; In (61%) and F3 (30%) in the Ag line at 215 cm⁻¹; F3 (61%), In (19%) and F1 (18%) in the Ag line at 253 cm⁻¹. An element's sites are numbered in the structure's order.", "With a least direct gap of only 1.44 eV in PBEsol, the Raman strengths are rough, and in our test a gap of 1.2 eV gave ZnO the wrong strongest line. They grow fast as a gap narrows, so any error in the gap shows in them, and a laser of 2.33 eV that is near the real gap, or above it, gives other strengths, by resonance.", "A separate calculation of its harmonic spectrum, by frozen waves, found no imaginary mode at its own wavevectors."]}, "run_times": {"this_property": ["r²SCAN+U finite-difference Γ-point phonons with their ground state (18 atoms, 72 k-points, spin-polarised): 5.0 min on 16 vCPUs (AMD EPYC).", "PBEsol single point (18 atoms, 40 k-points, spin-polarised): 7 s on 4 vCPUs (AMD EPYC).", "PBEsol single point (18 atoms, 168 k-points, spin-polarised): 10 s on 16 vCPUs (AMD EPYC).", "PBEsol DFPT Raman tensors and χ⁽²⁾ with their ground state (18 atoms, 60 k-points, 480-point k-mesh for the field's response in a reduced basis, spin-polarised): 75 min on 32 vCPUs (AMD EPYC).", "PBEsol single point with band energies, 3 runs (18 atoms, 168 k-points, spin-polarised): from 10 s (bands at 15 k-points) to 26 s (bands at 154 k-points) on 16 vCPUs, summing to 53 s.", "Together these used 42 vCPU-hours."]}}